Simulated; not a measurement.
{"material": "amorphous B₀.₉Ti₀.₁O₁.₅₅ on monolayer MoS₂", "family": "amorphous insulators on monolayer channels", "design": {"channel": "MoS2", "host": "B", "guest": "Ti", "share": 0.1, "nitrogen": 0}, "what": "one periodic stack of amorphous B₀.₉Ti₀.₁O₁.₅₅ and monolayer MoS₂, with two interfaces", "formula": "Mo12Ti5B50H8O89S24", "method": "A stack is periodic, with one perfect trigonal prismatic sheet of 12 formula units between the two faces of a film of the insulator. The film was melted and quenched alone by the learned potential PET-MAD, with every mass set to 25 u, and four hydrogens on each face, which extra anions balance (two H₂O in an oxide). Restraints kept it within 21 Å, the anions apart, and each hydrogen on an anion near its face. That potential, with D3's dispersion, laid the sheet on the film and set the stack's height. Then r²SCAN+rVV10 relaxed its atoms for up to about eight steps at Γ, and r²SCAN at one other k-point lined up the sheet and the film's middle by the potentials at their atoms. The insulator's edges are medians over 6 cells of the glass alone, which PET-MAD quenched and r²SCAN relaxed. They are from PBE0 with 1/ε∞ of exact exchange, in one snapshot of PET-MAD's zero-point and 300 K vibrations. The sheet is cut from the 2H crystal, as r²SCAN+rVV10 relaxes that. Its edges are the free sheet's in HSE06, each moved as spin–orbit coupling moves r²SCAN's. The code is our DFT code, but for the crystal, the spin–orbit shifts and the glass's ε∞, which are VASP's.", "check_against_measurements": {"summary": "This method failed its check, against 20 barriers for holes by photoemission on MoS₂ and WS₂ of one or more layers. A change of insulator was 1.31 eV off (root mean square), where 0.5 was allowed and predicting no change gives 1.28. The values were 1.0 eV off, and the worst, one each of TiO₂ and ZnO, 2.5 eV. Three changes of channel on silica were 0.95 eV off, against 0.57. Six conduction edges by internal photoemission were from 0.4 eV too low to 1.4 eV too high. These figures are from before hydrogen was tethered to the anions in the melt. The channel's gap, which the barrier for electrons subtracts, is unchecked, as are the density, the permittivity and the bonds.", "properties": {}}, "caveats": ["The barriers rest on the dipoles of the film's faces, which the potential and the assumed amount of hydrogen set, and the standard errors leave that out. The potential feels no long-range field, and nothing keeps a film unpolarised. So a stack's barriers are for the film's middle, between faces whose own can differ by 2 eV. An insulator that is grown on a sheet may meet it quite differently, and its screening of the sheet's gap isn't included.", "A stack has a gap if r²SCAN gives it over 0.3 eV at its one k-point. The others are averaged in, and the mean is unsound if they are the majority.", "By our own rule, a cell is partly crystallised if its cations' strongest Bragg peak is over half a perfect crystal's. Glassy ones have 0.15 to 0.4 of it, and some lie between.", "The hybrid's gaps of these glasses can miss those of real films by about 2 eV either way. Silica's is 9.9 eV against a measured 8.9 (Afanas'ev and Stesmans, 2000).", "The quick quench leaves defects in some films, such as molecules of water, or silicon with under four anions."], "this_stack": {"electron_barrier_ev": 3.42, "hole_barrier_ev": 3.165, "r2scan_gap_at_one_k_point_ev": 2.01}, "mean_of_all_stacks": {"electron_barrier_ev": 2.406, "hole_barrier_ev": 4.178, "percent_with_a_gap": 93.75}, "partly_crystallised": false, "strongest_bragg_peak_of_the_cations": 0.174, "closest_pair_across_without_hydrogen": {"atoms": "S–O", "angstrom": 3.01}, "hydrogens_on_no_anion": 0, "oxygens_with_two_or_more_hydrogens": 2, "quench_ps": 15.0, "structure_from_learned_potential": {"lattice_angstrom": [[11.0, 0.0, 0.0], [-5.5, 9.526, 0.0], [0.0, 0.0, 26.972]], "sites_fractional": [["Mo", 0.1663, 0.6654, 0.048], ["S", 0.8333, 0.3311, 0.9905], ["S", 0.8332, 0.3318, 0.1058], ["Mo", 0.3325, 0.9979, 0.0483], ["S", 0.0001, 0.6654, 0.9903], ["S", 0.0, 0.6649, 0.1057], ["Mo", 0.164, 0.163, 0.049], ["S", 0.8333, 0.8321, 0.9906], ["S", 0.8332, 0.8326, 0.1058], ["Mo", 0.3331, 0.4998, 0.0487], ["S", 0.9994, 0.1647, 0.9907], ["S", 0.9976, 0.1647, 0.1062], ["Mo", 0.4997, 0.8333, 0.0477], ["S", 0.1666, 0.4981, 0.9907], ["S", 0.1659, 0.499, 0.1059], ["Mo", 0.5015, 0.3316, 0.0489], ["S", 0.1659, 0.9982, 0.9908], ["S", 0.1658, 0.9972, 0.1061], ["Mo", 0.667, 0.6654, 0.0482], ["S", 0.3329, 0.3307, 0.9924], ["S", 0.3332, 0.3324, 0.1063], ["Mo", 0.8324, 0.9988, 0.0481], ["S", 0.5, 0.6659, 0.9906], ["S", 0.5002, 0.668, 0.1054], ["Mo", 0.6665, 0.1644, 0.0483], ["S", 0.3324, 0.8323, 0.9902], ["S", 0.333, 0.8319, 0.1057], ["Mo", 0.8343, 0.4983, 0.0479], ["S", 0.4997, 0.165, 0.991], ["S", 0.4998, 0.1643, 0.1062], ["Mo", 0.9998, 0.8313, 0.0482], ["S", 0.6668, 0.4981, 0.9906], ["S", 0.6692, 0.4993, 0.1056], ["Mo", 0.9993, 0.3311, 0.0483], ["S", 0.6668, 0.9993, 0.9903], ["S", 0.6657, 0.9981, 0.1056], ["O", 0.91, 0.2296, 0.6224], ["O", 0.0361, 0.9089, 0.4593], ["O", 0.8073, 0.0293, 0.6756], ["B", 0.6626, 0.5123, 0.7203], ["O", 0.3465, 0.1878, 0.7803], ["O", 0.1363, 0.1437, 0.2072], ["O", 0.8491, 0.7975, 0.4021], ["O", 0.9173, 0.9394, 0.5874], ["O", 0.4193, 0.4616, 0.8876], ["O", 0.6133, 0.8662, 0.6259], ["B", 0.1185, 0.0655, 0.6741], ["O", 0.9114, 0.6789, 0.4942], ["B", 0.6346, 0.9322, 0.2558], ["B", 0.3853, 0.2932, 0.6053], ["O", 0.5565, 0.5551, 0.1981], ["B", 0.5145, 0.141, 0.4799], ["B", 0.3644, 0.5168, 0.5088], ["O", 0.3728, 0.7015, 0.6101], ["B", 0.6716, 0.9264, 0.6701], ["O", 0.4896, 0.6077, 0.5297], ["O", 0.512, 0.5497, 0.3165], ["O", 0.3502, 0.2859, 0.5558], ["O", 0.4283, 0.7088, 0.3287], ["B", 0.7528, 0.2197, 0.7381], ["O", 0.0119, 0.6567, 0.664], ["O", 0.0006, 0.7444, 0.8467], ["O", 0.4669, 0.8953, 0.7802], ["O", 0.9001, 0.5153, 0.8224], ["O", 0.66, 0.5735, 0.4886], ["O", 0.4056, 0.5428, 0.7007], ["B", 0.4395, 0.8358, 0.3178], ["B", 0.0449, 0.0574, 0.5859], ["B", 0.2662, 0.3387, 0.4469], ["Ti", 0.5197, 0.1246, 0.5914], ["O", 0.7092, 0.2942, 0.3909], ["O", 0.9263, 0.9729, 0.2418], ["B", 0.2406, 0.627, 0.6284], ["O", 0.3805, 0.3952, 0.6333], ["O", 0.9644, 0.3385, 0.8228], ["O", 0.5795, 0.2774, 0.4646], ["B", 0.0124, 0.6276, 0.8462], ["O", 0.4667, 0.107, 0.527], ["O", 0.4057, 0.3659, 0.2595], ["O", 0.7256, 0.7451, 0.552], ["B", 0.9734, 0.9114, 0.4164], ["O", 0.6976, 0.0862, 0.3637], ["B", 0.4783, 0.9105, 0.4724], ["B", 0.7821, 0.7916, 0.3582], ["B", 0.856, 0.3116, 0.5966], ["B", 0.9137, 0.6447, 0.6958], ["B", 0.3507, 0.5871, 0.7994], ["B", 0.4374, 0.4524, 0.6776], ["O", 0.1167, 0.1348, 0.294], ["O", 0.7075, 0.6305, 0.8572], ["O", 0.9174, 0.3498, 0.5479], ["B", 0.0001, 0.5563, 0.6291], ["O", 0.2765, 0.5916, 0.7598], ["O", 0.0353, 0.925, 0.6854], ["O", 0.2637, 0.0241, 0.3496], ["O", 0.8522, 0.8248, 0.3147], ["O", 0.7753, 0.5571, 0.6898], ["B", 0.0564, 0.875, 0.7284], ["O", 0.4309, 0.5259, 0.7976], ["O", 0.4981, 0.0328, 0.4494], ["B", 0.4129, 0.9402, 0.8166], ["O", 0.2084, 0.1538, 0.7102], ["O", 0.0359, 0.0286, 0.3885], ["O", 0.3131, 0.8435, 0.8477], ["B", 0.0317, 0.8013, 0.4852], ["B", 0.5612, 0.963, 0.7425], ["O", 0.5091, 0.1308, 0.3465], ["B", 0.6347, 0.1664, 0.3677], ["B", 0.4263, 0.409, 0.3119], ["O", 0.5262, 0.3131, 0.8369], ["B", 0.7344, 0.9746, 0.4785], ["O", 0.9615, 0.7337, 0.7391], ["O", 0.455, 0.077, 0.8251], ["O", 0.7251, 0.9093, 0.8642], ["O", 0.6823, 0.843, 0.2657], ["B", 0.6858, 0.3533, 0.4314], ["B", 0.302, 0.5712, 0.711], ["O", 0.1223, 0.6166, 0.8634], ["O", 0.7805, 0.4909, 0.44], ["B", 0.4822, 0.465, 0.2284], ["B", 0.2131, 0.7435, 0.4895], ["B", 0.8182, 0.8561, 0.2673], ["B", 0.7845, 0.5851, 0.4741], ["B", 0.4767, 0.8366, 0.6163], ["B", 0.0567, 0.0811, 0.2487], ["O", 0.7014, 0.2203, 0.5935], ["O", 0.0753, 0.2113, 0.8464], ["O", 0.1225, 0.5951, 0.6016], ["O", 0.6439, 0.7546, 0.3637], ["B", 0.8126, 0.9554, 0.8244], ["B", 0.8173, 0.8845, 0.5506], ["B", 0.2397, 0.0994, 0.7507], ["O", 0.8054, 0.7298, 0.2305], ["O", 0.363, 0.8788, 0.3447], ["O", 0.2437, 0.4657, 0.5358], ["Ti", 0.1921, 0.1416, 0.3527], ["O", 0.1624, 0.9562, 0.7604], ["O", 0.4343, 0.2108, 0.6232], ["O", 0.5932, 0.9032, 0.4872], ["B", 0.2376, 0.2117, 0.5262], ["O", 0.6841, 0.5511, 0.77], ["B", 0.4404, 0.1882, 0.8138], ["B", 0.8792, 0.3861, 0.8059], ["O", 0.3536, 0.795, 0.4818], ["B", 0.2599, 0.7033, 0.8516], ["O", 0.2496, 0.2299, 0.4753], ["O", 0.4493, 0.9439, 0.6149], ["O", 0.3529, 0.475, 0.4591], ["O", 0.1616, 0.8294, 0.5018], ["O", 0.5345, 0.4279, 0.701], ["O", 0.1242, 0.6042, 0.4835], ["O", 0.8822, 0.4364, 0.6246], ["B", 0.9636, 0.2132, 0.8254], ["O", 0.8552, 0.0898, 0.8078], ["O", 0.0313, 0.3229, 0.4594], ["O", 0.5832, 0.8786, 0.7115], ["O", 0.6212, 0.1044, 0.7358], ["O", 0.7018, 0.0409, 0.2231], ["O", 0.5137, 0.9145, 0.2777], ["O", 0.8532, 0.8703, 0.8008], ["B", 0.8115, 0.1191, 0.3939], ["B", 0.8595, 0.1709, 0.6662], ["O", 0.1068, 0.1151, 0.542], ["O", 0.1203, 0.1167, 0.6289], ["O", 0.2178, 0.5813, 0.6768], ["B", 0.5298, 0.6742, 0.3354], ["O", 0.9432, 0.2215, 0.3804], ["O", 0.3698, 0.3128, 0.3461], ["O", 0.3407, 0.6404, 0.8447], ["O", 0.7964, 0.0476, 0.4366], ["O", 0.8586, 0.2512, 0.7063], ["Ti", 0.0736, 0.4385, 0.5134], ["Ti", 0.5528, 0.4871, 0.8274], ["O", 0.7721, 0.3178, 0.7739], ["B", 0.3798, 0.0114, 0.3467], ["B", 0.0487, 0.2814, 0.4147], ["O", 0.8211, 0.9707, 0.5135], ["B", 0.6259, 0.6441, 0.5222], ["Ti", 0.8437, 0.7025, 0.8095], ["O", 0.1821, 0.3013, 0.4029], ["H", 0.7073, 0.6653, 0.2189], ["H", 0.8578, 0.7798, 0.2013], ["H", 0.6536, 0.0932, 0.2202], ["H", 0.2282, 0.2163, 0.2174], ["H", 0.4158, 0.4263, 0.921], ["H", 0.389, 0.5312, 0.8883], ["H", 0.1451, 0.3011, 0.8593], ["H", 0.7, 0.8147, 0.8737]]}, "structure_after_r2scan": {"lattice_angstrom": [[11.0, 0.0, 0.0], [-5.5, 9.526, 0.0], [0.0, 0.0, 26.972]], "sites_fractional": [["Mo", 0.1474, 0.6429, 0.0303], ["S", 0.8144, 0.3096, 0.9725], ["S", 0.8143, 0.3097, 0.0884], ["Mo", 0.3136, 0.9768, 0.0305], ["S", 0.98, 0.643, 0.9728], ["S", 0.9808, 0.643, 0.0883], ["Mo", 0.146, 0.1418, 0.031], ["S", 0.8142, 0.8103, 0.9727], ["S", 0.8137, 0.8097, 0.0887], ["Mo", 0.3145, 0.4773, 0.0306], ["S", 0.9804, 0.1425, 0.9727], ["S", 0.98, 0.1428, 0.0889], ["Mo", 0.481, 0.8108, 0.0301], ["S", 0.1477, 0.476, 0.9725], ["S", 0.1477, 0.4767, 0.0884], ["Mo", 0.4818, 0.3099, 0.0309], ["S", 0.1467, 0.9764, 0.9726], ["S", 0.147, 0.9759, 0.0887], ["Mo", 0.6476, 0.6432, 0.0305], ["S", 0.3137, 0.3081, 0.9739], ["S", 0.3142, 0.3101, 0.0887], ["Mo", 0.8138, 0.9767, 0.0307], ["S", 0.4817, 0.6443, 0.9725], ["S", 0.4809, 0.6449, 0.0879], ["Mo", 0.6474, 0.1432, 0.0305], ["S", 0.3137, 0.8101, 0.9725], ["S", 0.314, 0.8099, 0.0882], ["Mo", 0.8139, 0.4761, 0.0304], ["S", 0.4809, 0.1433, 0.9726], ["S", 0.4808, 0.1427, 0.0886], ["Mo", 0.9807, 0.81, 0.0306], ["S", 0.6472, 0.4761, 0.9726], ["S", 0.6485, 0.4769, 0.0884], ["Mo", 0.981, 0.3094, 0.0305], ["S", 0.6479, 0.9775, 0.9725], ["S", 0.6469, 0.9765, 0.0884], ["O", 0.9095, 0.2351, 0.6303], ["O", 0.0695, 0.8741, 0.4444], ["O", 0.8282, 0.0466, 0.6888], ["B", 0.6736, 0.5184, 0.7267], ["O", 0.3384, 0.2114, 0.7862], ["O", 0.1457, 0.1263, 0.2022], ["O", 0.8589, 0.7835, 0.3977], ["O", 0.917, 0.9373, 0.5922], ["O", 0.3679, 0.448, 0.8718], ["O", 0.6313, 0.8854, 0.6402], ["B", 0.1172, 0.0697, 0.6793], ["O", 0.9118, 0.7154, 0.5053], ["B", 0.6574, 0.939, 0.2509], ["B", 0.3805, 0.2886, 0.6149], ["O", 0.5512, 0.5641, 0.1861], ["B", 0.5293, 0.1444, 0.4931], ["B", 0.3553, 0.4972, 0.5211], ["O", 0.3939, 0.7065, 0.6312], ["B", 0.6911, 0.9444, 0.6839], ["O", 0.478, 0.5928, 0.5422], ["O", 0.4462, 0.5799, 0.3021], ["O", 0.3455, 0.2835, 0.5656], ["O", 0.5093, 0.7905, 0.3447], ["B", 0.7492, 0.2353, 0.7438], ["O", 0.0318, 0.662, 0.6787], ["O", 0.9942, 0.7542, 0.8549], ["O", 0.4517, 0.9151, 0.7825], ["O", 0.8949, 0.5231, 0.831], ["O", 0.6607, 0.5785, 0.5003], ["O", 0.3809, 0.4893, 0.7238], ["B", 0.4927, 0.8902, 0.3211], ["B", 0.0526, 0.0397, 0.5907], ["B", 0.2728, 0.3143, 0.4578], ["Ti", 0.5245, 0.1279, 0.6027], ["O", 0.7438, 0.3068, 0.4115], ["O", 0.9345, 0.9464, 0.2334], ["B", 0.2551, 0.6238, 0.642], ["O", 0.3747, 0.3875, 0.6448], ["O", 0.9703, 0.3538, 0.823], ["O", 0.5995, 0.2839, 0.4812], ["B", 0.0069, 0.6374, 0.8536], ["O", 0.4684, 0.1048, 0.5387], ["O", 0.3782, 0.3916, 0.2476], ["O", 0.7087, 0.7506, 0.5626], ["B", 0.9922, 0.891, 0.4082], ["O", 0.7139, 0.107, 0.3697], ["B", 0.4935, 0.9114, 0.4813], ["B", 0.7922, 0.7679, 0.353], ["B", 0.863, 0.3244, 0.6049], ["B", 0.9276, 0.6505, 0.7073], ["B", 0.3802, 0.6458, 0.8065], ["B", 0.4315, 0.4323, 0.6901], ["O", 0.1032, 0.1219, 0.2884], ["O", 0.7058, 0.6402, 0.8633], ["O", 0.9222, 0.3588, 0.5558], ["B", 0.02, 0.5677, 0.6405], ["O", 0.2867, 0.6065, 0.7683], ["O", 0.0418, 0.9287, 0.6914], ["O", 0.3037, 0.0758, 0.3417], ["O", 0.8694, 0.83, 0.312], ["O", 0.7915, 0.5572, 0.6998], ["B", 0.0602, 0.8866, 0.7365], ["O", 0.498, 0.6366, 0.8059], ["O", 0.5213, 0.0409, 0.4623], ["B", 0.4001, 0.9633, 0.819], ["O", 0.1997, 0.1633, 0.7155], ["O", 0.0518, 0.0148, 0.3842], ["O", 0.2941, 0.8668, 0.8485], ["B", 0.0445, 0.8011, 0.4871], ["B", 0.5601, 0.9819, 0.7492], ["O", 0.5412, 0.179, 0.3626], ["B", 0.663, 0.1944, 0.3815], ["B", 0.3851, 0.4381, 0.2993], ["O", 0.522, 0.3389, 0.8407], ["B", 0.7456, 0.9591, 0.4789], ["O", 0.9664, 0.746, 0.7488], ["O", 0.4505, 0.101, 0.8286], ["O", 0.6729, 0.9056, 0.853], ["O", 0.6953, 0.844, 0.2645], ["B", 0.7109, 0.364, 0.4505], ["B", 0.2977, 0.5478, 0.7242], ["O", 0.1218, 0.6318, 0.8684], ["O", 0.8011, 0.5026, 0.4602], ["B", 0.4655, 0.4826, 0.2163], ["B", 0.2237, 0.7468, 0.4983], ["B", 0.8269, 0.8467, 0.2643], ["B", 0.7915, 0.6007, 0.4885], ["B", 0.4907, 0.8455, 0.632], ["B", 0.0592, 0.063, 0.2423], ["O", 0.706, 0.2383, 0.6036], ["O", 0.089, 0.2235, 0.8212], ["O", 0.1452, 0.6116, 0.6148], ["O", 0.6492, 0.6829, 0.3527], ["B", 0.7913, 0.965, 0.8251], ["B", 0.8199, 0.8793, 0.5546], ["B", 0.232, 0.1163, 0.7578], ["O", 0.7899, 0.6984, 0.2337], ["O", 0.4085, 0.934, 0.3423], ["O", 0.2317, 0.4537, 0.546], ["Ti", 0.192, 0.1508, 0.3465], ["O", 0.1601, 0.974, 0.7692], ["O", 0.4285, 0.205, 0.6328], ["O", 0.6058, 0.8929, 0.4905], ["B", 0.2513, 0.1857, 0.534], ["O", 0.6882, 0.5702, 0.7746], ["B", 0.4358, 0.2131, 0.8187], ["B", 0.8784, 0.3986, 0.8114], ["O", 0.3657, 0.8018, 0.4924], ["B", 0.2559, 0.7306, 0.8565], ["O", 0.2661, 0.205, 0.4834], ["O", 0.458, 0.9486, 0.628], ["O", 0.348, 0.4492, 0.4728], ["O", 0.1644, 0.8249, 0.5119], ["O", 0.5499, 0.4297, 0.7052], ["O", 0.1371, 0.6066, 0.49], ["O", 0.8996, 0.4519, 0.6329], ["B", 0.9672, 0.2271, 0.8188], ["O", 0.8423, 0.105, 0.8147], ["O", 0.0329, 0.3092, 0.4665], ["O", 0.6029, 0.9006, 0.7258], ["O", 0.6163, 0.1219, 0.7393], ["O", 0.7203, 0.0288, 0.212], ["O", 0.5514, 0.9461, 0.2757], ["O", 0.8524, 0.889, 0.8082], ["B", 0.8237, 0.1161, 0.3974], ["B", 0.8677, 0.1844, 0.6755], ["O", 0.129, 0.0693, 0.5483], ["O", 0.1193, 0.1148, 0.6331], ["O", 0.22, 0.5478, 0.6854], ["B", 0.5401, 0.6889, 0.3318], ["O", 0.9596, 0.2146, 0.3858], ["O", 0.333, 0.3438, 0.3343], ["O", 0.3502, 0.6837, 0.8518], ["O", 0.8006, 0.0257, 0.4352], ["O", 0.8586, 0.2653, 0.7139], ["Ti", 0.0726, 0.4342, 0.5173], ["Ti", 0.5542, 0.5172, 0.8297], ["O", 0.7675, 0.3306, 0.7805], ["B", 0.4188, 0.0617, 0.3482], ["B", 0.0587, 0.268, 0.4228], ["O", 0.8374, 0.9556, 0.5122], ["B", 0.6166, 0.6422, 0.5335], ["Ti", 0.8453, 0.7225, 0.8161], ["O", 0.1888, 0.2791, 0.4143], ["H", 0.702, 0.6586, 0.2137], ["H", 0.8663, 0.7268, 0.2105], ["H", 0.682, 0.09, 0.2083], ["H", 0.2294, 0.2088, 0.2136], ["H", 0.3461, 0.3837, 0.9], ["H", 0.3477, 0.5218, 0.8816], ["H", 0.1705, 0.3143, 0.8268], ["H", 0.6295, 0.8048, 0.8558]]}, "definitions": "The barrier for holes is the channel's valence edge less the insulator's, and that for electrons is the insulator's conduction edge less the channel's. By our own rule, the glass's valence edge passes over one filled level for every 20 anions, which in oxides usually puts it 0.2 to 0.7 eV under the highest, and with nitrogen can put it further. Its conduction edge passes over up to as many empty levels that are spread over fewer than ten atoms.", "run_times": ["r²SCAN and HSE06 on the channel in our DFT code, 2 runs (3 to 12 atoms): 8 to 30 s each on 16 vCPUs (AMD EPYC, Intel Xeon).", "melt, quench and vibrations of the glass with PET-MAD, 6 runs (130 atoms): 2,050 to 2,421 s each on 4 vCPUs (Intel Xeon).", "r²SCAN relaxation of the glass in our DFT code, 6 runs (130 atoms): 234 to 874 s each on 16 vCPUs (AMD EPYC).", "levels of the glass in our DFT code, once with HSE06 and twice with dielectric-dependent PBE0, 6 runs (130 atoms): 256 to 439 s each on 16 vCPUs (AMD EPYC).", "melt and quench of the film with PET-MAD, 16 runs (152 atoms): 2,511 to 3,055 s each on 4 vCPUs (AMD EPYC).", "relaxation of the sheet on the film with PET-MAD and D3, 16 runs (188 atoms): 616 to 870 s each on 4 vCPUs (AMD EPYC).", "r²SCAN+rVV10 relaxation of the stack in our DFT code, 16 runs (188 atoms): 75 to 127 s each on 16 vCPUs (AMD EPYC, Intel Xeon)."]}